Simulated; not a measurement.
{"formula": "C16H19N2Sb", "space_group": "P-1", "property": "Bader charges", "method": {"name": "r²SCAN+rVV10, with Bader's analysis of the density", "program": "our DFT code", "known_error": "In our tests on over 100 crystals, our DFT code's and VASP's mean charges of an element differed by 0.01 e in the median, and by about 0.3 e at most, in perchlorates, where our DFT code's match a calculation with all the electrons."}, "notes": ["Sites are numbered by element in the order of the structure's list, and are given only where an element's atoms differ by 0.05 e or more.", "A Bader charge is not an oxidation state: in a salt it's usually smaller, and in an alloy it also counts how the atoms share the space.", "Our own script averages the atoms' charges, and gives any maximum of the density on a bond between two like atoms of a non-metal or metalloid to those atoms.", "The values leave out spin–orbit coupling.", "The remaining notes are on the crystal's structure and ground state.", "In a crystal of molecules, the gap in r²SCAN+rVV10 was typically 35 to 45% narrower than by G₀W₀ in our tests."], "values": {"mean_charges_e": {"N": -1.42, "H": 0.04, "C": 0.02, "Sb": 1.66}, "charges_of_unlike_sites_e": {"N1": -1.49, "N2": -1.36, "H1": 0.04, "H2": 0.05, "H3": 0.4, "H4": 0.03, "H5": 0.02, "H6": 0.03, "H7": 0.05, "H8": 0.03, "H9": 0.02, "H10": -0.01, "H11": 0.03, "H12": 0.01, "H13": 0.01, "H14": 0.01, "H15": 0.04, "H16": 0.02, "H17": 0.02, "H18": 0.04, "H19": 0.0, "C1": -0.04, "C2": -0.02, "C3": 0.44, "C4": -0.04, "C5": -0.04, "C6": -0.02, "C7": 0.41, "C8": -0.04, "C9": -0.01, "C10": -0.07, "C11": -0.03, "C12": -0.04, "C13": -0.03, "C14": -0.05, "C15": -0.04, "C16": -0.02}, "mean_basin_volumes_Å3": {"N": 14.3, "H": 6.7, "C": 10.2, "Sb": 25.9}}, "structure": {"cell": {"a": 7.868, "b": 9.682, "c": 10.791, "alpha": 101.34, "beta": 110.46, "gamma": 107.15}, "sites": [["N", "2i", 0.065, 0.0796, 0.1293], ["N", "2i", 0.0566, 0.2721, 0.9551], ["H", "2i", 0.0741, 0.8633, 0.4899], ["H", "2i", 0.0993, 0.6504, 0.6654], ["H", "2i", 0.1777, 0.3131, 0.048], ["H", "2i", 0.1807, 0.6004, 0.4381], ["H", "2i", 0.2124, 0.9171, 0.3232], ["H", "2i", 0.2325, 0.1105, 0.838], ["H", "2i", 0.2636, 0.3278, 0.6685], ["H", "2i", 0.3075, 0.5585, 0.162], ["H", "2i", 0.3029, 0.0526, 0.7033], ["H", "2i", 0.3187, 0.9616, 0.8311], ["H", "2i", 0.3471, 0.8392, 0.4364], ["H", "2i", 0.358, 0.7241, 0.9094], ["H", "2i", 0.3614, 0.8303, 0.2769], ["H", "2i", 0.4076, 0.2888, 0.2052], ["H", "2i", 0.4109, 0.6056, 0.6209], ["H", "2i", 0.4554, 0.4897, 0.0979], ["H", "2i", 0.4804, 0.6804, 0.1204], ["H", "2i", 0.5142, 0.3917, 0.5752], ["H", "2i", 0.4679, 0.8022, 0.6937], ["C", "2i", 0.0339, 0.1687, 0.4692], ["C", "2i", 0.0223, 0.8984, 0.673], ["C", "2i", 0.0584, 0.3723, 0.88], ["C", "2i", 0.07, 0.5666, 0.3314], ["C", "2i", 0.0882, 0.5746, 0.7263], ["C", "2i", 0.0882, 0.669, 0.2578], ["C", "2i", 0.1171, 0.1425, 0.2725], ["C", "2i", 0.2248, 0.2743, 0.5588], ["C", "2i", 0.2182, 0.5175, 0.9408], ["C", "2i", 0.231, 0.6151, 0.8624], ["C", "2i", 0.23, 0.0119, 0.7663], ["C", "2i", 0.2601, 0.8214, 0.3263], ["C", "2i", 0.3134, 0.2455, 0.3642], ["C", "2i", 0.3637, 0.3104, 0.5061], ["C", "2i", 0.3728, 0.5637, 0.0875], ["C", "2i", 0.468, 0.2842, 0.3113], ["Sb", "2i", 0.1484, 0.916, 0.0423]], "relaxed_in": "r²SCAN+rVV10", "starting_structure": "a measured one from the Crystallography Open Database"}, "ground_state": {"method": "r²SCAN+rVV10", "program": "our DFT code", "energy_above_hull_meV_per_atom": 140, "magnetic_order": "none"}, "notes_on_the_results": {"notes": ["The remaining notes are on the crystal's structure and ground state.", "Its volume ends 6% smaller than in the measured structure from which it began. The calculation leaves out thermal and zero-point expansion."]}, "run_times": {"this_property": ["Our DFT code, r²SCAN+rVV10 single point with Bader charges (76 atoms, 60 k-points): 32 s on 16 vCPUs (AMD EPYC)."]}}